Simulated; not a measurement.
{"formula": "La3Au9Sn2", "space_group": "Immm", "property": "Mössbauer parameters", "of": {"nucleus": "197Au"}, "method": {"name": "r²SCAN", "program": "dft", "known_error": "Those of linear gold(I) were 11 to 38% too small, and those of square-planar gold(III) up to 1.9 mm/s off, most of all where the measured one is near zero."}, "notes": ["Spin–orbit coupling is left out, which can move the gradients at and beside Au and Sn. In our tests it moved some heavy elements' by next to nothing, and Bi's in Bi₂Se₃ by over half.", "The line was fitted to shifts from −1.47 to +2.45 mm/s, so one outside that range may be further off."], "values": {"sites": {"Au1": {"isomer_shift_mm_per_s": null, "quadrupole_splitting_mm_per_s": 0.61, "Vzz_1e21_V_per_m2": 5.58, "asymmetry": 0.48, "Vzz_axis": "along a"}, "Au2": {"isomer_shift_mm_per_s": null, "quadrupole_splitting_mm_per_s": 1.23, "Vzz_1e21_V_per_m2": 11.5, "asymmetry": 0.27, "Vzz_axis": "at 75° to its shortest bond (to Au)"}, "Au3": {"isomer_shift_mm_per_s": null, "quadrupole_splitting_mm_per_s": -2.05, "Vzz_1e21_V_per_m2": -19.0, "asymmetry": 0.33, "Vzz_axis": "at 12° to its shortest bond (to Au)"}}}, "structure": {"cell": {"a": 4.563, "b": 10.177, "c": 13.619}, "sites": [["La", "2a", 0, 0, 0], ["La", "4i", 0, 0, 0.2945], ["Au", "2d", 0.5, 0, 0.5], ["Au", "8l", 0, 0.2878, 0.1389], ["Au", "8l", 0, 0.3672, 0.3415], ["Sn", "4h", 0, 0.1955, 0.5]], "relaxed_in": "r²SCAN", "starting_structure": "a calculated one from the Alexandria database"}, "ground_state": {"method": "r²SCAN", "program": "dft", "energy_above_hull_meV_per_atom": 60, "magnetic_order": "none"}, "notes_on_the_results": {"notes": ["The parameters are for atoms at rest. Velocities are for the γ ray of 77.3 keV. The splitting has the sign of eQVzz, for the ground level's tabulated quadrupole moment Q of +547 mb (Stone, IAEA, INDC(NDS)-0833, 2021). A site's number counts its element's sites in the structure's order.", "At Au1 the isomer shift comes out as +1.63 mm/s.", "At Au2 the isomer shift comes out as +3.37 mm/s.", "At Au3 the isomer shift comes out as +3.49 mm/s.", "By Löwdin's projections in the DFT code, Au1's d orbitals hold 9.68 electrons, and dxy + dx²−y² − (dxz + dyz)/2 − dz² is +0.01, with z along the axis of Vzz; Au2's d orbitals hold 9.69 electrons, and dxy + dx²−y² − (dxz + dyz)/2 − dz² is 0.00, with z along the axis of Vzz; Au3's d orbitals hold 9.64 electrons, and dxy + dx²−y² − (dxz + dyz)/2 − dz² is 0.00, with z along the axis of Vzz. These counts move charge from anions to cations, so they compare only between sites with like neighbours, and to about 0.03 electron. A positive imbalance makes Vzz more positive, but uneven p orbitals, which aren't counted, often outweigh it.", "The isomer shift is against a source in Pt, from the density at the nucleus by a straight line that is fitted to the measured shifts of 12 sites. It misses those by nearly a fifth of their range, so the shift isn't given as a value."]}, "run_times": {"this_property": ["r²SCAN single point with electric field gradients (14 atoms, 675 k-points): 2.8 min on 4 vCPUs (Intel Xeon).", "r²SCAN single point with electric field gradients on a coarser k-mesh as a check (14 atoms, 288 k-points): 1.9 min on 4 vCPUs (Intel Xeon).", "r²SCAN single point (14 atoms, 288 k-points): 16 s on 16 vCPUs (Intel Xeon).", "Together these used 23 vCPU-minutes."]}}